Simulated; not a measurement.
{"formula": "CaEu3V4O12", "space_group": "Pm", "property": "relaxed structure and formation energy", "method": {"name": "r²SCAN+U (U = 1 eV on V)", "program": "dft", "known_error": "On oxides and halides with a U in our tests, it missed measured formation enthalpies by 0.03 eV per atom and volumes by 1% on average. Its competing phases and elements may have used any of our builds. Put on one zero, their energies agreed within 0.13 meV per atom in nine of ten, but about one magnetic run in fifty ended in another state."}, "notes": ["A learned potential took the relaxation's first steps, and DFT finished it. No distortion of lower symmetry was looked for, except any that an order of spins or orbitals brings, so the crystal may be unstable against one.", "The hull is built from a list of measured and predicted phases of these elements, in the same method. Most of those were relaxed by a learned potential and then loosely by DFT, which in a few left the potential's cell as it was.", "The energies of the metals with a U, and of O₂, F₂ and Cl₂, each have a shift that is fitted to measured formation enthalpies.", "The states at the Fermi level are averaged over about 0.1 eV.", "A label such as Eu1 counts that element's sites, in the structure's order.", "Our list of phases has no other structure of this formula, so none was compared.", "r²SCAN can make the volume of a compound of divalent Eu 5% too small. It also binds trivalent Eu too weakly, by about 0.6 eV for each Eu atom beyond its usual error, in our test against measurement.", "r²SCAN+U can choose the wrong magnetic order, or give one to a crystal that really has none."], "caution": "Some of these results are doubtful; see the notes after them.", "values": {"formation_energy_eV_per_atom": -3.009, "energy_above_hull_meV_per_atom": 0, "band_gap_eV": 0.0, "states_at_fermi_level_per_eV_per_atom": 0.64, "unenhanced_sommerfeld_coefficient_mJ_per_K2_per_mol_of_atoms": 1.51, "density_g_per_cm3": 6.56, "volume_Å3_per_atom": 11.28, "magnetic_order": "ferrimagnetic", "kind_of_order_is_decided_in_this_method": false, "net_moment_μB_per_formula_unit": 6.5, "dimensions_of_bonding": 3, "is_polar": true, "nearest_neighbours_Å": {"V–O": 1.87, "Ca–O": 2.36, "Eu–O": 2.39}, "neighbours": {"Ca": "10 O (8 at 2.36 to 2.68 and 2 at 3.02 to 3.06 Å) [2 more O at 3.18 Å]", "Eu1 and Eu2": "9 O at 2.39 to 2.92 Å [1 more O at 3.02 to 3.04 Å]", "Eu3": "10 O at 2.40 to 3.02 Å [2 more O at 3.16 Å]", "V1 and V2": "6 O at 1.87 to 2.01 Å [VO₆ octahedron]", "O1": "2 V at 1.95 Å (158° apart), 1 Ca at 2.36 Å and 2 Eu at 2.53 and 2.92 Å", "O2": "2 V at 1.95 Å (158° apart), 1 Eu at 2.39 Å and 2 Ca at 2.42 and 3.02 Å", "O3 and O4": "2 V at 1.98 to 1.99 Å (160 to 161° apart) and 4 Eu (2 at 2.40 to 2.54 and 2 at 2.91 to 3.02 Å)", "O5, O6 and O8": "2 V at 1.87 to 2.01 Å (157 to 160° apart), 1 Ca at 2.42 to 2.68 Å and 2 Eu at 2.42 to 2.69 Å", "O7": "2 V at 1.92 and 1.98 Å (158° apart) and 3 Eu (1 at 2.42, 1 at 2.65 and 1 at 2.69 Å)"}, "shortest_distances_of_other_pairs_Å": {"Ca–V": 3.17, "Eu–V": 3.19, "Ca–Eu": 3.76, "Eu–Eu": 3.78, "V–V": 3.8}, "lowest_mixture_of_other_formulas": [{"formula": "EuVO3", "space_group": "C2/m", "share_of_atoms": 0.5, "formation_energy_eV_per_atom": -3.026, "structure_is_by_analogy": true}, {"formula": "CaEuV2O6", "space_group": "Pc", "share_of_atoms": 0.5, "formation_energy_eV_per_atom": -2.989, "structure_is_by_analogy": true}], "energy_above_that_mixture_meV_per_atom": -1}, "structure": {"cell": {"a": 5.399, "b": 7.746, "c": 5.396, "beta": 90.28}, "sites": [["Ca", "1a", -0.0045, 0, -0.0043], ["Eu", "1a", 0.4897, 0, 0.4897], ["Eu", "1b", 0.4973, 0.5, 0.4338], ["Eu", "1b", 0.9887, 0.5, 0.9349], ["V", "2c", 0.4921, 0.2474, 0.9626], ["V", "2c", 0.993, 0.2475, 0.4625], ["O", "1a", 0.5603, 0, 0.954], ["O", "1a", 0.929, 0, 0.4391], ["O", "1b", 0.0559, 0.5, 0.4782], ["O", "1b", 0.4313, 0.5, 0.9682], ["O", "2c", 0.1956, 0.2143, 0.7403], ["O", "2c", 0.283, 0.2213, 0.2449], ["O", "2c", 0.7009, 0.2797, 0.6787], ["O", "2c", 0.7853, 0.2838, 0.1864]], "relaxed_in": "r²SCAN+U (U = 1 eV on V)", "before_relaxation": {"source": "a guess, made by putting other elements into another crystal's structure, and relaxing or resizing it with learned potentials", "space_group": "Pm", "cell": {"a": 5.393, "b": 7.646, "c": 5.452, "beta": 90.46}, "sites": [["Ca", "1a", 0, 0, 0], ["Eu", "1a", 0.4877, 0, 0.497], ["Eu", "1b", 0.4978, 0.5, 0.4272], ["Eu", "1b", 0.9862, 0.5, 0.9276], ["V", "2c", 0.4923, 0.2472, 0.9627], ["V", "2c", 0.993, 0.2474, 0.4619], ["O", "1a", 0.5609, 0, 0.9564], ["O", "1a", 0.932, 0, 0.4425], ["O", "1b", 0.0547, 0.5, 0.4782], ["O", "1b", 0.4294, 0.5, 0.967], ["O", "2c", 0.2054, 0.2123, 0.7492], ["O", "2c", 0.2793, 0.2201, 0.2487], ["O", "2c", 0.7051, 0.281, 0.6756], ["O", "2c", 0.7769, 0.2859, 0.1784]]}}, "notes_on_the_results": {"notes": ["Through its 10 O, Ca shares faces with 2 Eu and 4 V, edges with 4 Eu and 4 V, and corners with 4 Ca and 4 Eu. Through its 9 O, Eu1 shares faces with 2 Ca and 2 V, edges with 2 Ca, 2 Eu and 6 V, and corners with 6 Eu. Through its 9 O, Eu2 shares faces with 2 Eu and 2 V, edges with 4 Eu and 6 V, and corners with 4 Ca and 2 Eu. Through its 10 O, Eu3 shares faces with 2 Eu and 4 V, edges with 2 Ca, 2 Eu and 4 V, and corners with 8 Eu. Through its 6 O, V1 shares faces with 1 Ca and 3 Eu, edges with 1 Ca and 3 Eu, and corners with 6 V (V–O–V 157 to 161°). Through its 6 O, V2 shares faces with 1 Ca and 1 Eu, edges with 1 Ca and 5 Eu, and corners with 6 V (V–O–V 157 to 160°).", "The formation energy is relative to fcc Ca, distorted bcc Eu (antiferromagnetic in r²SCAN), V's fitted energy and O₂'s fitted energy.", "The relaxed crystal is itself among the listed phases, one built by analogy with a form of CaNd₃Mn₄O₁₂.", "Its Eu has a moment of about 6 μB, which marks it as trivalent, or nearly so. The real trivalent ion has no moment in its ground state, since its orbital moment, which is left out here, cancels its spin. r²SCAN+U also puts its one empty majority-spin 4f level at or just above the Fermi level, which closes any real gap or makes it far too narrow.", "The magnetic order is undecided, since the lowest states are too close to rank with confidence.", "Occupations of the d shells' natural orbitals, out of 1 for each spin, with U = 1 eV on V: V1, majority 0.94, 0.69, 0.31, 0.25, 0.22 and minority 0.26, 0.23, 0.15, 0.12, 0.11; V2, majority 0.96, 0.39, 0.34, 0.27, 0.26 and minority 0.30, 0.26, 0.17, 0.15, 0.13.", "The electrons with a U may settle in several states, and this is the lowest that a search found in this cell.", "It has no gap, as the valence and conduction bands overlap, by at least 0.06 eV. r²SCAN puts europium's filled 4f states too high, which often closes a gap, and then makes its magnetic order unreliable. In that functional the crystal's electrons nearly fill whole bands, so the real one may well be a semiconductor."]}, "run_times": {"relaxation_and_ground_state": ["The learned potential PET-OMat, first guess at the structure, which DFT may not use (20 atoms): 14 s on 4 vCPUs (AMD EPYC).", "r²SCAN+U single point, 5 runs (20 atoms, spin-polarised): from 55 s to 96 s (both of those: 36 k-points) on 4 vCPUs (Intel Xeon), summing to 6.0 min.", "r²SCAN+U single point, 59 runs (spin-polarised): from 20 s (20 atoms, 144 k-points, light settings) to 9.8 min (40 atoms, 196 k-points) on 16 vCPUs, summing to 88 min.", "r²SCAN+U search for the lowest filling of the orbitals, 2 runs (20 atoms, 12 k-points, spin-polarised, light settings): 2.0 to 8.0 min each on 4 vCPUs (Intel Xeon).", "r²SCAN+U single point (20 atoms, 36 k-points, spin-polarised): 6.0 min on 4 vCPUs (Intel Xeon).", "r²SCAN+U relaxation, 5 runs (spin-polarised): from 2.4 min (20 atoms, 180 k-points, 10 steps) to 13 min (20 atoms, 180 k-points, 16 steps) on 16 vCPUs, summing to 38 min.", "r²SCAN+U single point with band energies, 2 runs (20 atoms, 392 k-points, spin-polarised): 3.7 min (bands at 45 k-points) and 4.2 min (bands at 436 k-points) on 16 vCPUs (Intel Xeon).", "Together these used 37 vCPU-hours."]}}